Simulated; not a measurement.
{"material": "amorphous Si₇₉Ti₁₆Mg₅ oxide", "nominal_atomic_percent": {"Mg": 1.69, "O": 66.1, "Si": 26.78, "Ti": 5.42}, "how_its_cells_were_made": "The learned potential PET-MAD-S 1.6 cooled 6 melts of about 101 atoms (starting temperature 4100 to 4500 K) at 90 to 99 K/ps, with its pressure corrected to DFT's, to 45% of their starting temperature, and then to 300 K in a few ps. VASP, in r²SCAN+rVV10 without spin, then relaxed each glass's atoms and volume at 0 K. Springs kept the hot anions from pairing. So fast a quench leaves more disorder than a real glass has, and the composition may really crystallise or unmix.", "cell": "Number 3 of 6. One cell's values scatter about the glass's.", "atoms_in_the_cell": {"Mg": 2, "O": 66, "Si": 27, "Ti": 5}, "structure": {"method": "A learned potential's quench, last relaxed in r²SCAN+rVV10 by our DFT code.", "cubic_cell_side_angstrom": 11.442, "positions_angstrom": {"Mg": [[2.57, 7.19, 3.9], [5.85, 10.39, 6.31]], "O": [[10.63, 11.12, 6.28], [9.39, 9.88, 8.41], [2.46, 9.96, 0.3], [4.26, 8.7, 1.76], [2.04, 6.21, 2.1], [1.91, 7.42, 11.1], [2.26, 2.21, 11.31], [8.97, 2.24, 10.89], [0.07, 0.68, 9.09], [9.65, 11.13, 10.88], [0.52, 6.54, 4.07], [4.63, 0.99, 11.35], [8.04, 11.09, 6.38], [1.8, 4.78, 11.4], [0.96, 4.05, 3.14], [1.82, 8.95, 2.61], [7.54, 6.9, 7.03], [7.05, 7.08, 10.15], [0.49, 3.31, 9.69], [0.91, 10.14, 4.63], [9.08, 3.99, 1.59], [4.5, 6.6, 3.24], [8.13, 0.62, 8.93], [9.18, 1.86, 5.62], [11.24, 1.73, 3.62], [11.16, 3.63, 5.4], [10.43, 2.67, 7.74], [3.82, 2.37, 9.17], [4.47, 3.59, 11.43], [9.32, 6.04, 3.39], [2.77, 9.21, 9.26], [11.06, 5.72, 1.56], [4.3, 1.81, 3.78], [1.96, 2.3, 4.84], [10.65, 8.66, 3.11], [11.41, 10.97, 2.27], [5.16, 10.95, 4.67], [9.47, 1.36, 1.78], [8.39, 8.13, 4.83], [3.91, 9.5, 6.92], [5.8, 8.41, 5.71], [4.05, 6.31, 0.59], [3.96, 2.17, 6.48], [6.61, 9.95, 8.06], [11.3, 2.95, 0.69], [1.24, 9.86, 7.25], [7.17, 0.2, 11.34], [10.88, 8.4, 5.86], [5.6, 4.34, 2.36], [5.82, 0.27, 2.2], [3.38, 11.07, 2.61], [3.13, 0.15, 8.06], [3.72, 4.21, 4.64], [6.36, 7.21, 1.33], [8.73, 6.46, 0.74], [9.39, 11.31, 3.97], [8.86, 4.33, 6.41], [6.39, 4.87, 8.05], [1.62, 2.24, 7.64], [0.35, 9.33, 10.25], [4.85, 7.21, 7.85], [3.28, 7.27, 5.64], [6.59, 2.44, 0.95], [6.21, 3.75, 5.24], [6.62, 6.08, 4.91], [6.72, 4.92, 0.04]], "Si": [[0.67, 5.59, 2.77], [0.62, 2.93, 4.25], [9.47, 5.56, 1.86], [8.45, 0.74, 10.52], [0.16, 9.83, 6.04], [7.14, 7.5, 5.54], [4.7, 0.26, 3.39], [2.43, 6.15, 0.5], [0.45, 9.7, 3.14], [1.09, 3.33, 11.17], [8.01, 10.67, 8.03], [3.54, 2.61, 4.96], [4.81, 7.18, 1.75], [3.14, 1.75, 7.83], [5.83, 3.84, 0.83], [10.36, 0.62, 2.88], [7.22, 6.45, 0.18], [9.3, 0.25, 5.55], [9.7, 2.68, 0.85], [1.88, 8.97, 10.59], [3.03, 9.74, 1.79], [3.8, 2.26, 10.79], [9.92, 3.13, 6.29], [6.03, 0.93, 0.76], [4.36, 7.98, 6.5], [0.28, 2.19, 8.55], [2.73, 10.05, 7.89]], "Ti": [[5.27, 4.92, 4.01], [7.12, 4.78, 6.34], [10.14, 7.5, 4.37], [6.43, 6.6, 8.49], [10.67, 10.56, 9.54]]}}, "density": {"method": "The volume that VASP's r²SCAN+rVV10 gave after the learned potential's quench.", "known_error": "It was 4% from the measured density (root mean square) in 45 oxide glasses and dense films.", "g_per_cm3": 2.33}, "thermal_conductivity": {"method": "Calculated by the harmonic theory of Allen and Feldman, in r²SCAN+rVV10 without spin, by our plane-wave PAW DFT code. That relaxed the cell's atoms again at its volume, to 0.003 eV/Å, and found its force constants by perturbation theory, at 500 eV and Γ. They were interpolated to 4×4×4 wavevectors, with the long-ranged forces of the Born charges. A mode's diffusivity sums its couplings to the others by the heat flux, and we gave that sum's delta function a Gaussian's standard deviation of 1.5 meV, which is four spacings of the lower half of the modes. The modes have Bose–Einstein statistics, and the structure is frozen at every temperature. Anharmonicity, the long free paths of sound waves, any electrons' heat and a film's interfaces are left out.", "known_error": "It usually reads low, and it failed its check on films. For about 55 bulk oxide glasses at room temperature, it gave a median 0.8 of the measured value, and 0.65 to 1.1 for eight in ten. About a quarter of those were measured as diffusivities, which we multiplied by our own heat capacities. For 19 oxide and nitride films the median was 0.8 too, but that range was 0.5 to 1.6, and it predicted the changes between one laboratory's films no better than assuming none. In–Zn and In–Ga–Zn oxides read 0.45 to 0.75, and no oxide of Hf or Zr could be checked. Other temperatures are nearly unchecked, and the cold values can be much lower still, as Si₃N₄'s was at 100 K.", "at_300_k_w_per_m_k": 0.859, "along_x_y_and_z_at_300_k_w_per_m_k": [0.852, 0.776, 0.948], "by_temperature_w_per_m_k": {"100 K": 0.435, "150 K": 0.601, "200 K": 0.715, "250 K": 0.797, "300 K": 0.859, "400 K": 0.944, "500 K": 0.998, "600 K": 1.03}}, "dielectric_response": {"method": "Perturbation theory in r²SCAN+rVV10 by our DFT code, on a shifted 2×2×2 mesh, with the ions' part from the harmonic modes at Γ. One soft mode can dominate that part in a cell.", "known_error": "These weren't themselves checked against measurements. In 356 oxide cells both constants were a median 2% above those of a method in VASP, whose static constant erred by about 25% against measured oxides. That one was 1.6 to 1.8 times too high for five of nine films with much La or Zr, and only 0.4 to 0.6 of the four highest measured constants, those of Nb₂O₅, SrTa₂O₆, LaLuO₃ and a bismuth borate.", "electronic_dielectric_constant": 2.37, "static_dielectric_constant": 4.93, "mean_born_charges_e": {"Mg": 2.06, "O": -1.7, "Si": 3.31, "Ti": 3.73}}, "run_times": ["r²SCAN+rVV10 relaxation, perturbation theory with a field and Allen–Feldman sums in our DFT code (100 atoms): 563 s on 16 vCPUs (AMD EPYC)."]}